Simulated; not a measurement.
{"formula": "Ag2MnInSe4", "space_group": "I-4", "property": "band gap", "method": {"name": "HSE06, without phonons or spin–orbit coupling", "program": "dft", "known_error": "In our tests HSE06 and r²SCAN disagreed on which magnets are half-metals, as on Co₂MnSi and Co₂FeSi, and we have no test of one spin's gap against measurement."}, "notes": ["HSE06 exaggerates a metal's splitting of the spins, and can make a half-metal of one that really has no such gap, or no moments.", "The calculation keeps the crystal's symmetry, so it could miss a gap that needs orbitals or charges to order, or atoms to pair.", "The remaining notes are on the crystal's structure and ground state.", "Without a U, r²SCAN+rVV10 can turn an insulating sulfide or selenide with moments into a metal, as r²SCAN did GaV₄S₈ in our tests, though most such metals had no gap in HSE06 either.", "r²SCAN+rVV10 can give a metal moments that are too large, or that the real one lacks, and can choose the wrong order."], "caution": "The crystal's structure or ground state is in some doubt; see the notes after the results.", "structure": {"cell": {"a": 6.005, "c": 11.556}, "sites": [["Ag", "2a", 0, 0, 0], ["Ag", "2c", 0, 0.5, 0.25], ["Mn", "2b", 0, 0, 0.5], ["In", "2d", 0, 0.5, 0.75], ["Se", "8g", 0.2385, 0.2404, 0.6201]], "relaxed_in": "r²SCAN+rVV10", "starting_structure": "a calculated one from the Alexandria database"}, "values": {"band_gap_eV": 0.0, "gap_of_one_spin_eV": 2.3}, "ground_state": {"method": "r²SCAN+rVV10", "program": "dft", "energy_above_hull_meV_per_atom": 57, "band_gap_eV": 0.0, "magnetic_order": "ferromagnetic"}, "notes_on_the_results": {"notes": ["It is a half-metal in HSE06: the minority spin has a gap of 2.30 eV, with the Fermi level about 0.5 eV above the gap's lower edge.", "In r²SCAN+rVV10 it is a half-metal too.", "The remaining notes are on the crystal's structure and ground state.", "The Mn ions lie on a symmetry axis and, by a rough count from the net moment, may have their d level partly filled. Uniform strains that split it led to no clearly lower state, but no run started from a Jahn–Teller distortion that alternates from ion to ion. So r²SCAN+rVV10 could have missed a gap that needs such a distortion, or an order of the orbitals or charges."]}, "run_times": {"this_property": ["HSE06 single point with band energies, 2 runs (8 atoms, 75 k-points, bands at 10 k-points, spin-polarised): 74 to 84 s each on 16 vCPUs (AMD EPYC).", "PBEsol+U single point, 2 runs (8 atoms, 16 k-points, spin-polarised): 7 to 9 s each on 4 vCPUs (AMD EPYC).", "PBEsol+U search for the lowest filling of the orbitals (8 atoms, 16 k-points, spin-polarised, light settings): 7 s on 4 vCPUs (AMD EPYC).", "Together these used 44 vCPU-minutes."]}}